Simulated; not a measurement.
{"material": "amorphous Ge₄₄Sb₂₄Se₃₂", "nominal_atomic_percent": {"Ge": 44.0, "Sb": 24.0, "Se": 32.0}, "how_its_cells_were_made": "A learned potential (a NEP) cooled 6 melts of about 100 atoms (starting temperature 1200 K) at 0.7 K/ps, under 0.3 GPa, and another, PET-MAD, annealed them. VASP, in r²SCAN+rVV10 without spin, then relaxed each glass's atoms and volume at 0 K. The melts were cooled under a load, which was chosen to bring six trial glasses near their measured densities. So fast a quench leaves more disorder than a real glass has, and the composition may really crystallise or unmix.", "cell": "Number 2 of 6. One cell's values scatter about the glass's.", "atoms_in_the_cell": {"Ge": 44, "Sb": 24, "Se": 32}, "structure": {"method": "A learned potential's quench, last relaxed in r²SCAN+rVV10 by our DFT code.", "cubic_cell_side_angstrom": 13.995, "positions_angstrom": {"Ge": [[0.36, 2.03, 6.3], [7.9, 13.44, 9.5], [7.13, 10.37, 2.29], [2.02, 0.72, 3.11], [13.62, 4.33, 6.08], [8.55, 6.96, 3.72], [2.2, 5.94, 12.05], [1.3, 10.04, 9.53], [0.88, 4.81, 8.13], [9.32, 0.34, 7.66], [0.16, 2.92, 9.61], [2.54, 2.14, 7.59], [4.42, 4.87, 1.12], [4.08, 1.64, 4.25], [5.02, 4.81, 3.51], [5.86, 12.55, 6.1], [0.62, 3.21, 0.3], [10.66, 12.24, 0.86], [11.22, 10.43, 13.21], [9.14, 12.98, 11.6], [2.06, 5.19, 0.44], [9.53, 0.19, 13.77], [0.32, 6.43, 1.78], [0.07, 5.99, 4.28], [9.27, 11.68, 2.87], [11.65, 10.6, 10.26], [10.56, 3.61, 10.18], [7.13, 2.49, 1.56], [3.0, 11.22, 0.87], [10.69, 9.9, 3.78], [1.63, 11.8, 12.84], [9.63, 13.42, 4.58], [6.65, 2.91, 9.77], [12.7, 8.15, 7.32], [6.16, 6.78, 4.38], [0.08, 6.88, 9.11], [1.3, 12.76, 6.67], [2.77, 8.36, 12.28], [2.99, 12.43, 3.08], [10.71, 2.52, 7.96], [7.21, 4.95, 12.48], [10.71, 2.39, 13.94], [11.89, 1.49, 2.0], [0.41, 9.65, 4.2]], "Sb": [[3.49, 8.6, 0.9], [2.12, 1.02, 0.4], [10.01, 6.23, 9.92], [9.1, 9.6, 9.49], [11.8, 5.97, 0.81], [7.47, 6.28, 8.42], [3.9, 12.3, 11.4], [8.69, 10.39, 12.19], [10.43, 5.05, 3.2], [0.38, 9.63, 12.02], [4.08, 4.27, 10.63], [5.01, 9.05, 3.68], [9.55, 8.47, 5.73], [3.53, 4.64, 7.73], [13.88, 13.79, 13.02], [13.07, 13.05, 1.66], [12.75, 3.27, 11.92], [0.33, 9.13, 1.6], [7.17, 10.08, 5.54], [13.5, 6.22, 11.69], [4.79, 9.59, 10.96], [5.32, 8.11, 6.53], [11.4, 8.78, 1.39], [5.95, 9.61, 13.65]], "Se": [[5.04, 2.65, 0.42], [6.04, 6.38, 0.23], [11.86, 6.88, 4.48], [7.48, 3.82, 7.58], [7.2, 11.31, 8.7], [5.85, 6.3, 10.54], [2.12, 1.54, 9.89], [3.03, 3.96, 4.56], [13.59, 3.15, 2.55], [11.26, 4.41, 6.55], [7.61, 0.21, 1.21], [13.38, 10.46, 8.11], [0.91, 7.83, 5.75], [7.67, 0.39, 5.76], [8.48, 8.3, 1.72], [5.34, 12.78, 3.58], [9.08, 6.62, 12.28], [8.71, 2.41, 11.09], [2.27, 7.92, 8.99], [11.3, 13.07, 10.47], [10.67, 12.66, 6.63], [5.89, 0.64, 9.26], [2.81, 11.72, 8.87], [8.89, 3.86, 0.72], [5.14, 12.12, 0.02], [12.92, 1.26, 8.12], [6.87, 3.29, 3.79], [12.57, 11.04, 4.73], [10.51, 1.57, 4.01], [2.31, 11.03, 5.0], [3.52, 0.28, 6.41], [0.17, 0.24, 4.7]]}}, "density": {"method": "The volume that VASP's r²SCAN+rVV10 gave after the learned potential's quench.", "known_error": "It was about 4% under the measured density in 32 chalcogenide glasses and films.", "g_per_cm3": 5.24}, "thermal_conductivity": {"method": "Calculated by the harmonic theory of Allen and Feldman, in r²SCAN+rVV10 without spin, by our plane-wave PAW DFT code. That relaxed the cell's atoms again at its volume, to 0.003 eV/Å, and found its force constants by perturbation theory, at 300 eV and Γ. They were interpolated to 4×4×4 wavevectors. The long-ranged forces of the Born charges are left out in this cell, and the levels there are smeared by 0.05 eV. A mode's diffusivity sums its couplings to the others by the heat flux, and we gave that sum's delta function a Gaussian's standard deviation of 0.41 meV, which is four spacings of the lower half of the modes. The modes have Bose–Einstein statistics, and the structure is frozen at every temperature. Anharmonicity, the long free paths of sound waves, any electrons' heat and a film's interfaces are left out.", "known_error": "It usually reads low, and it failed its check on changes. For about 35 chalcogenide glasses and films at room temperature, it gave a median of about 0.75 of the measured value, and 0.6 to 1.15 for eight in ten. Most bulk selenides read about 0.7, as did Ge₂Sb₂Te₅, the best-measured film, while one laboratory's films and two Te-rich glasses mostly read high. It followed the changes among bulk Ge–Ga–Se glasses, but among like tellurides it did worse than assuming none. Other temperatures are unchecked, and many such glasses soften or crystallise below 600 K.", "at_300_k_w_per_m_k": 0.181, "along_x_y_and_z_at_300_k_w_per_m_k": [0.173, 0.178, 0.193], "by_temperature_w_per_m_k": {"100 K": 0.162, "150 K": 0.173, "200 K": 0.178, "250 K": 0.18, "300 K": 0.181, "400 K": 0.183, "500 K": 0.183, "600 K": 0.184}, "notes_on_the_results": {"cautions": ["Its response to a field was very uneven, or off by over 10% by the program's estimate, so it was run again without the field."]}}, "run_times": ["r²SCAN+rVV10 relaxation, perturbation theory with a field and Allen–Feldman sums in our DFT code (100 atoms): 922 s on 16 vCPUs (AMD EPYC).", "r²SCAN+rVV10 relaxation, perturbation theory and Allen–Feldman sums in our DFT code (100 atoms): 832 s on 16 vCPUs (AMD EPYC)."]}